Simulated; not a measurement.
{"formula": "FeScF5", "space_group": "P2_1/c", "property": "band gap and magnetic moments under pressure", "method": {"name": "r²SCAN+U (U = 2.5 eV on Fe), from cells of slightly less and more volume with the shape and atoms relaxed, at 0 K", "program": "dft", "known_error": "In our tests of r²SCAN on nine mostly stiff crystals without moments, the gap's dE/d ln V was on average 1.0 eV from the measured one and its dE/dP 7 meV per GPa, though a soft crystal's error per GPa can be many times that, and those tests say nothing of a magnet's slopes."}, "notes": ["The remaining notes are on the crystal's structure and ground state.", "In our tests on five chlorides and bromides, the gap in r²SCAN with a U was up to 1.5 eV too narrow. We have tested no fluoride, whose gap may be several eV too narrow.", "r²SCAN+U can choose the wrong magnetic order, or give one to a crystal that really has none."], "caution": "Some of these results are doubtful; see the notes after them.", "structure": {"cell": {"a": 5.384, "b": 10.018, "c": 7.849, "beta": 108.1}, "sites": [["Fe", "4e", 0.0072, 0.0018, 0.2865], ["Sc", "4e", 0.4154, 0.2411, 0.1258], ["F", "4e", 0.1313, 0.1098, 0.1065], ["F", "4e", 0.153, 0.1069, 0.5296], ["F", "4e", 0.2843, 0.6303, 0.8361], ["F", "4e", 0.3268, 0.5951, 0.2847], ["F", "4e", 0.3841, 0.2059, 0.8675]], "relaxed_in": "r²SCAN+U (U = 2.5 eV on Fe)", "starting_structure": "a calculated one from the Alexandria database"}, "values": {"gap_slope_with_pressure_meV_per_GPa": -5.2, "gap_slope_with_log_volume_eV": 0.18, "least_direct_gap_slope_with_log_volume_eV": null, "log_moment_slope_with_log_volume": 0.01, "hydrostatic_bulk_modulus_GPa": 35.2}, "ground_state": {"method": "r²SCAN+U", "program": "dft", "energy_above_hull_meV_per_atom": 54, "band_gap_eV": 3.53, "magnetic_order": "antiferromagnetic", "kind_of_order_is_decided_in_this_method": false}, "notes_on_the_results": {"notes": ["With 2% less and more volume (steps of 0.02 in ln V), and the shape and atoms relaxed, in the same magnetic order, the pressure changes by +0.69 and −0.72 GPa, which is a bulk modulus of 35.2 GPa. Each 1% of volume changes a by 0.42%, b by 0.16% and c by 0.33%, and the angles too.", "The r²SCAN+U gap changes by −6 meV when squeezed and by +1 meV when stretched, so dE/d ln V is 0.18 eV and dE/dP is −5.2 meV per GPa. The two sides differ, so that slope is rough.", "The least direct gap changes by −18 meV when squeezed and by +8 meV when stretched. Those make no single slope. The squeezed side alone gives a dE/d ln V of 0.92 eV and the stretched side 0.42, and neither counts as a result.", "The integral of the spin density's size, which is 0.57 μB per atom, changes by −0.03% when squeezed and by +0.03% when stretched, so d ln m/d ln V is 0.01.", "A slope of under 1 eV in the volume is within the method's error, so even its sign is unsure.", "The remaining notes are on the crystal's structure and ground state.", "The magnetic order is undecided, since the lowest states are too close to rank with confidence."]}, "run_times": {"this_property": ["r²SCAN+U relaxation in a fixed cell, 9 runs (28 atoms, 108 k-points, spin-polarised): from 2.7 min to 6.8 min (both of those: 4 steps) on 16 vCPUs (Intel Xeon), summing to 42 min.", "r²SCAN+U single point with band energies, 3 runs (28 atoms, 108 k-points, spin-polarised): from 84 s to 1.7 min (both of those: bands at 49 k-points) on 16 vCPUs (Intel Xeon), summing to 4.5 min.", "Together these used 12 vCPU-hours."]}}